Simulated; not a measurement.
{"formula": "LiAc2Pt4Si3", "space_group": "P-4m2", "property": "plasma frequency and Fermi velocity", "method": {"name": "r²SCAN", "program": "The DFT code and BoltzTraP2 26.3.1", "known_error": "In our tests on 28 metals, its plasma frequencies missed the measured ones by 13% in the median and were mostly too high, most of all in the magnets Fe and FeSn, at 1.7 and 2.6 times the measured."}, "notes": ["BoltzTraP2 interpolated the bands from 660 irreducible k-points. The sums over the Fermi surface are at 300 K, without spin–orbit coupling. The plasma frequency is Drude's, unscreened. All electrons are taken to have one mean free path λ, which isn't calculated. Correlations that make electrons heavier are left out."], "values": {"plasma_frequency_eV": 3.87, "rms_fermi_velocity_1e5_m_per_s": 4.56, "resistivity_times_mean_free_path_1e-16_ohm_m2": 17.5, "lowest_plasma_frequency_eV": 2.65, "highest_plasma_frequency_eV": 4.35, "resistivity_times_mean_free_path_along_best_axis_1e-16_ohm_m2": 14.2, "resistivity_times_mean_free_path_along_worst_axis_1e-16_ohm_m2": 31.9}, "structure": {"cell": {"a": 4.356, "c": 10.087}, "sites": [["Li", "1a", 0, 0, 0], ["Ac", "2g", 0, 0.5, 0.2441], ["Pt", "1c", 0.5, 0.5, 0.5], ["Pt", "1d", 0, 0, 0.5], ["Pt", "2g", 0, 0.5, 0.8695], ["Si", "1b", 0.5, 0.5, 0], ["Si", "2g", 0, 0.5, 0.6242]], "relaxed_in": "r²SCAN", "starting_structure": "a calculated one from the Alexandria database"}, "ground_state": {"method": "r²SCAN", "program": "dft", "energy_above_hull_meV_per_atom": 0, "magnetic_order": "none"}, "notes_on_the_results": {"notes": ["The plasma frequency is 4.35 eV in the ab plane and 2.65 along c, with a root mean square of 3.87. On their own k-mesh, these sums have 0.52 states per eV and atom at the Fermi level.", "The resistivity times λ is 14.2 × 10⁻¹⁶ Ω m² in the ab plane and 31.9 along c, with a harmonic mean of 17.5."]}, "run_times": {"this_property": ["r²SCAN single point with band energies (10 atoms, 256 k-points, bands at 50 k-points): 56 s on 4 vCPUs (Intel Xeon).", "r²SCAN single point with band energies, 6 runs (10 atoms, 256 k-points): from 27 s (bands at 126 k-points) to 54 s (bands at 320 k-points) on 16 vCPUs, summing to 4.2 min.", "BoltzTraP2, band interpolation and Boltzmann transport, 4 runs (10 atoms, 7 bands): from 4 s (50 irreducible k-points) to 7 s (660 irreducible k-points) on 4 vCPUs (AMD EPYC), summing to 20 s.", "Together these used 73 vCPU-minutes."]}}